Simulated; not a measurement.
{"formula": "Co3NiAs4", "space_group": "Pm", "property": "plasma frequency and Fermi velocity", "method": {"name": "r²SCAN", "program": "The DFT code and BoltzTraP2 26.3.1", "known_error": "In our tests on 28 metals, its plasma frequencies missed the measured ones by 13% in the median and were mostly too high, most of all in the magnets Fe and FeSn, at 1.7 and 2.6 times the measured."}, "notes": ["BoltzTraP2 interpolated the bands from 1330 irreducible k-points. The sums over the Fermi surface are at 300 K, without spin–orbit coupling. The plasma frequency is Drude's, unscreened. All electrons are taken to have one mean free path λ, which isn't calculated. Correlations that make electrons heavier are left out.", "These are the figures of the magnetic order that is given, and can change much with that order.", "The remaining notes are on the crystal's structure and ground state.", "r²SCAN puts the magnetic metals Cr, Fe and Co too low in energy beside many of their compounds, so one that has been made can seem unstable, most of all where that element is among its competing phases.", "r²SCAN can give a metal moments that are too large, or that the real one lacks, and can choose the wrong order."], "caution": "The crystal's structure or ground state is in some doubt; see the notes after the results.", "values": {"plasma_frequency_eV": 4.08, "rms_fermi_velocity_1e5_m_per_s": 4.97, "resistivity_times_mean_free_path_1e-16_ohm_m2": 16.1, "lowest_plasma_frequency_eV": 3.36, "highest_plasma_frequency_eV": 4.8, "resistivity_times_mean_free_path_along_best_axis_1e-16_ohm_m2": 11.3, "resistivity_times_mean_free_path_along_worst_axis_1e-16_ohm_m2": 24.5, "spin_polarisation_of_current_percent": 52}, "structure": {"cell": {"a": 5.153, "b": 3.519, "c": 5.966, "beta": 90.16}, "sites": [["Co", "1a", 0, 0, 0], ["Co", "1a", 0.4999, 0, 0.9277], ["Co", "1b", -0.001, 0.5, 0.4211], ["Ni", "1b", 0.4965, 0.5, 0.498], ["As", "1a", 0.2039, 0, 0.6284], ["As", "1a", 0.7124, 0, 0.2938], ["As", "1b", 0.2856, 0.5, 0.1218], ["As", "1b", 0.7917, 0.5, 0.798]], "relaxed_in": "r²SCAN", "starting_structure": "a guess, made by putting other elements into another crystal's structure, and relaxing or resizing it with learned potentials"}, "ground_state": {"method": "r²SCAN", "program": "dft", "energy_above_hull_meV_per_atom": 37, "magnetic_order": "ferromagnetic", "kind_of_order_is_decided_in_this_method": false}, "notes_on_the_results": {"notes": ["The plasma frequency is 4.80 eV along b, 3.94 at 5° from c and 3.36 at 5° from the normal to the bc plane, with a root mean square of 4.08.", "The resistivity times λ is 11.3 × 10⁻¹⁶ Ω m² along b, 17.4 at 6° from c and 24.5 at 6° from the normal to the bc plane, with a harmonic mean of 16.1.", "The mean plasma frequency is 3.56 eV for the majority spin and 1.99 eV for the minority spin, which add in squares. In these sums the two spins have 0.20 and 0.15 states per eV and atom, with root-mean-square velocities of 5.79 and 3.67 × 10⁵ m/s. With one relaxation time, the current's spin polarisation is 52%, in favour of the majority spin.", "The remaining notes are on the crystal's structure and ground state.", "The magnetic order is undecided, since the lowest states are too close to rank with confidence."]}, "run_times": {"this_property": ["r²SCAN single point with band energies, 6 runs (8 atoms, 840 k-points, spin-polarised): from 41 s (bands at 194 k-points) to 64 s (bands at 665 k-points) on 16 vCPUs (AMD EPYC), summing to 5.1 min.", "BoltzTraP2, band interpolation and Boltzmann transport, 3 runs (8 atoms, 11 bands): from 6 s (194 irreducible k-points) to 10 s (1,330 irreducible k-points) on 4 vCPUs (AMD EPYC), summing to 22 s.", "Together these used 83 vCPU-minutes."]}}